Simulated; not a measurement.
{"formula": "PbCrSeO6", "space_group": "C2", "property": "relaxed structure and formation energy", "method": {"name": "r²SCAN", "program": "dft", "known_error": "On oxides and halides in our tests, it missed measured formation enthalpies by 0.07 eV per atom and volumes by 1% on average. Its competing phases and elements may have used any of our builds. Put on one zero, their energies agreed within 0.13 meV per atom in nine of ten, but about one magnetic run in fifty ended in another state."}, "notes": ["A learned potential took the relaxation's first steps, and DFT finished it. No distortion of lower symmetry was looked for, except any that an order of spins or orbitals brings, so the crystal may be unstable against one.", "The values with spin–orbit coupling rest on a further run, with no atom moved and the spins started along c. All the others leave it out. In our tests on four compounds of Pb, formation energies lay 0.12 eV per atom below measured enthalpies on average without the coupling, and 0.03 below with it.", "The hull is built from a list of measured and predicted phases of these elements, in the same method. Most of those were relaxed by a learned potential and then loosely by DFT, which in a few left the potential's cell as it was.", "In our tests the cohesive energies of 22 transition metals missed by 0.4 eV per atom on average, and a compound carries its elements' errors in proportion.", "Without spin–orbit coupling, which lowers free atoms of Tl, Pb, Bi and Po, the cohesive energy is too high.", "A label such as O1 counts that element's sites, in the structure's order.", "Our list of phases has no other structure of this formula, so none was compared.", "Its gap is called direct or indirect in the zone of the magnetic cell, which is twice as large as the crystal's primitive cell and folds its bands.", "r²SCAN can choose the wrong magnetic order, or give one to a crystal that really has none."], "caution": "Some of these results are doubtful; see the notes after them.", "values": {"formation_energy_eV_per_atom": -1.313, "energy_above_hull_meV_per_atom": 111, "cohesive_energy_eV_per_atom": 4.19, "band_gap_eV": 0.79, "gap_is_direct": false, "least_direct_gap_eV": 0.96, "density_g_per_cm3": 6.25, "volume_Å3_per_atom": 12.81, "magnetic_order": "antiferromagnetic", "kind_of_order_is_decided_in_this_method": true, "net_moment_μB_per_formula_unit": 0.0, "formation_energy_with_spin_orbit_eV_per_atom": -1.271, "band_gap_with_spin_orbit_eV": 0.76, "dimensions_of_bonding": 3, "is_polar": true, "nearest_neighbours_Å": {"Se–O": 1.79, "Cr–O": 1.83, "Pb–O": 2.5}, "neighbours": {"Pb": "6 O (2 at 2.50, 2 at 2.53 and 2 at 2.61 Å) [PbO₆ octahedron, angles 80 to 101°]", "Cr": "6 O (2 at 1.83, 2 at 1.94 and 2 at 1.95 Å) [CrO₆ octahedron, angles 74 to 106°]", "Se": "6 O (2 at 1.79, 2 at 1.80 and 2 at 1.85 Å) [SeO₆ octahedron, angles 81 to 100°]", "O1": "1 Se at 1.79 Å, 1 Cr at 1.95 Å (Se–O–Cr 102°) and 1 Pb at 2.53 Å", "O2": "1 Se at 1.80 Å, 1 Cr at 1.94 Å (Se–O–Cr 99°) and 1 Pb at 2.50 Å", "O3": "1 Cr at 1.83 Å, 1 Se at 1.85 Å (Cr–O–Se 101°) and 1 Pb at 2.61 Å"}, "shortest_distances_of_other_pairs_Å": {"Pb–Cr": 3.89}, "lowest_mixture_of_other_formulas": [{"formula": "PbSeO4", "space_group": "P2_1/c", "share_of_atoms": 0.667, "formation_energy_eV_per_atom": -1.043, "structure_is_from": "the Materials Project"}, {"formula": "CrO2", "space_group": "P4_2/mnm", "share_of_atoms": 0.333, "formation_energy_eV_per_atom": -2.185, "structure_is_from": "the Materials Project"}], "energy_above_that_mixture_meV_per_atom": 111}, "structure": {"cell": {"a": 5.035, "b": 8.472, "c": 5.406, "beta": 91.53}, "sites": [["Pb", "2a", 0, 0, 0], ["Cr", "2b", 0, 0.6693, 0.5], ["Se", "2b", 0, 0.3261, 0.5], ["O", "4c", 0.1163, 0.4855, 0.6903], ["O", "4c", 0.1814, 0.1879, 0.6915], ["O", "4c", 0.2065, 0.7992, 0.6948]], "relaxed_in": "r²SCAN", "before_relaxation": {"source": "a calculated one from the Alexandria database", "space_group": "C2", "cell": {"a": 5.116, "b": 8.63, "c": 5.444, "beta": 91.37}, "sites": [["Pb", "2a", 0, 0, 0], ["Cr", "2b", 0, 0.6687, 0.5], ["Se", "2b", 0, 0.3267, 0.5], ["O", "4c", 0.1165, 0.4858, 0.6922], ["O", "4c", 0.1802, 0.1887, 0.6932], ["O", "4c", 0.2071, 0.8005, 0.6969]]}}, "notes_on_the_results": {"notes": ["Through its 6 O, Pb shares corners with 6 Cr and 6 Se. Through its 6 O, Cr shares edges with 3 Se, and corners with 6 Pb. Through its 6 O, Se shares edges with 3 Cr, and corners with 6 Pb.", "The formation energy is relative to fcc Pb, antiferromagnetic bcc Cr, trigonal Se and O₂ molecules.", "Without a U, the gap in r²SCAN of a compound with moments on an open d shell can be several times too narrow."]}, "run_times": {"relaxation_and_ground_state": ["The learned potential PET-OMat, first guess at the structure, which DFT may not use (9 atoms): 9 s on 4 vCPUs (AMD EPYC).", "r²SCAN single point, 10 runs: from 11 s (9 atoms, 72 k-points, spin-polarised) to 41 s (18 atoms, 64 k-points, spin-polarised, light settings) on 4 vCPUs (Intel Xeon), summing to 4.1 min.", "r²SCAN single point, 6 runs (spin-polarised): from 5 s (18 atoms, 64 k-points, light settings) to 27 s (18 atoms, 192 k-points) on 16 vCPUs, summing to 86 s.", "r²SCAN relaxation, 3 runs (9 atoms, spin-polarised): from 9 s (384 k-points, 2 steps) to 36 s (180 k-points, 9 steps) on 16 vCPUs, summing to 72 s.", "r²SCAN single point with band energies, 4 runs (18 atoms, spin-polarised): from 7 s (60 k-points, bands at 15 k-points) to 79 s (192 k-points, bands at 273 k-points) on 16 vCPUs, summing to 2.4 min.", "r²SCAN+SOC single point with band energies (18 atoms, 60 k-points, bands at 15 k-points): 20 s on 16 vCPUs (AMD EPYC).", "Together these used 1.7 vCPU-hours."]}}